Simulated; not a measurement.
{"material": "amorphous SiO₂/largely crystalline HfO₂ with an oxide layer of 75% Dy and 25% Ta", "family": "dipole layers between amorphous silica and largely crystalline hafnia", "design": {"dopant": "Dy", "codopant": "Ta", "share": 25}, "added_cations_1e14_per_cm2": {"Dy": 5.44, "Ta": 1.81}, "method": "Learned potentials made this structure. NEP89 quenched the two films, and PET-MAD relaxed them, and then, with every mass set to 25 u, melted the middle of the stack at 5000 K, held it at 3200 K for 4.5 ps, cooled it to 1400 K in 9 ps and then to 100 K, and relaxed it. r²SCAN in our DFT code at 500 eV (PAW, Γ point, dipole correction) then relaxed it for up to 12 steps, towards 0.12 eV/Å. Atoms tagged 0 stayed where the potentials put them, and those tagged 2 moved as one body. The undoped stacks' and crystalline oxides' values were calculated beforehand in our DFT code, with the same PAW files. A threshold shift is the vacuum step of a blank, which is the same stack with a layer of HfO₂, less this stack's. The learned potential is poor for open 4f shells, so it melted Y in place of Dy, and only the DFT relaxation tells the two apart. There Dy is trivalent, with its 4f electrons held in the core, so their levels are left out of the gap.", "check_against_measurements": "This method missed its check: for six elements, differences between mean shifts were 0.32 V off, where 0.25 was allowed and predicting no change gives 0.44. That supports a large change's direction, and not its size. The other quantities are unchecked. Measured with Dy alone, in other stacks: about −0.25 V from a 1 nm cap, of which an unknown share reached the interface (Van Elshocht et al., Journal of Vacuum Science and Technology B 27, 209, 2009).", "limits": "There is no silicon channel, gate metal or fixed charge, and the layer was put at the interface by hand. The potentials have no explicit long-range electrostatics. PET-MAD's energies favour large dipoles more than r²SCAN's do, so it probably exaggerates differences between layers. The slab's free faces can set its gap. The melt's height is fixed by an assumed volume for each oxide, which the added thickness mostly repeats.", "note": "This is one small glass. Its step scatters from glass to glass by 0.6 to 1.2 V, depending on the layer, so only the mean of many is a prediction. A state's shares are as our DFT code divides it among the atoms, and another division would give other shares.", "caution": "Some of these results are doubtful; see the notes after them.", "zero_of_the_shifts": "The blank only adds HfO₂ to HfO₂, which should shift nothing, yet its vacuum step lies 0.26 ± 0.05 V from that of the stack with no layer, for an unknown cause. So the zero of these shifts is unsure by about that much, and those from the blank were mostly more negative than the measured ones.", "threshold_shift_of_all_cells_V": {"mean": -0.302, "standard_error": 0.072, "cells": 127, "mean_from_the_stack_with_no_layer": -0.039}, "r2SCAN": {"vacuum_step_hafnia_less_silica_eV": -1.446, "slab_gap_eV": 4.164, "highest_filled_state_shares": {"O": 0.95, "Si": 0.04, "Hf": 0.0, "Ta": 0.0, "Dy": 0.01}, "lowest_empty_state_shares": {"O": 0.35, "Si": 0.02, "Hf": 0.0, "Ta": 0.58, "Dy": 0.04}, "threshold_shift_V": -0.478, "largest_force_left_eV_per_angstrom": 0.119, "dopants": {"Dy": {"effective_coordination_number": 5.27, "oxygen_bond_angstrom": 2.258, "share_of_its_oxygens_on_Si": 0.57, "share_of_its_oxygens_on_Hf": 0.39}, "Ta": {"effective_coordination_number": 4.74, "oxygen_bond_angstrom": 1.913, "share_of_its_oxygens_on_Si": 0.4, "share_of_its_oxygens_on_Hf": 0.3}}, "Si_O_Si_bridges": 40, "oxygens_on_one_Si": 16, "O_O_bonds": 0}, "structure_from_the_learned_potentials": {"cell_angstrom": [10.5, 10.5, 29.0], "elements": "O O O O O Si O Si O O O O Si O Si O Si O Si O O O O Si O Si Si Si O Si O O O Si O Si Si O Si Si O O Si O O Si O Si O O O O O O O Si Si O O O O Si O O O O O O Si O O Si O O O O Hf O Hf Hf Hf Hf O O O O O O O Hf O O O O O O Hf O Hf Hf O O O O O O Hf O O O O Hf O Hf O O O Hf O Hf O O O O Hf O O O O O Hf Hf Hf O O Hf Hf O O Hf O Hf Hf Hf Ta O O Dy O O O O O Dy Dy Dy O Dy O O O O O Ta O Dy", "tags": "1110100010101001100111111110100100011111110100100011001110100000010000101121112222212122212111212212111121221121212122222211221222121111121121121111111111111111111111", "positions_angstrom": [[4.285, 1.638, 10.394], [2.43, 7.639, 9.645], [6.103, 5.249, 11.355], [7.817, 4.798, 7.822], [9.521, 2.801, 11.416], [1.522, 1.25, 6.072], [5.402, 3.393, 7.565], [4.64, 0.647, 6.203], [5.481, 9.728, 13.067], [2.52, 8.545, 5.251], [4.195, 4.639, 9.588], [1.077, 5.396, 6.552], [4.502, 0.384, 9.355], [9.558, 6.74, 7.783], [8.636, 4.002, 6.666], [9.503, 1.147, 9.378], [2.738, 7.484, 11.222], [3.071, 0.876, 5.957], [10.462, 2.067, 8.425], [3.663, 8.695, 11.7], [1.305, 7.445, 12.016], [7.599, 6.689, 9.638], [2.255, 1.577, 12.159], [8.637, 7.132, 15.089], [7.96, 0.763, 11.683], [1.078, 0.758, 12.972], [5.266, 9.051, 11.648], [1.106, 8.886, 5.969], [7.973, 5.717, 14.789], [4.436, 5.568, 5.57], [0.708, 10.421, 5.509], [0.758, 3.036, 9.514], [4.964, 9.688, 5.569], [10.241, 6.297, 6.364], [1.336, 2.779, 5.466], [3.758, 3.152, 16.452], [4.508, 4.936, 11.133], [0.072, 0.312, 11.733], [3.766, 2.083, 11.909], [9.348, 1.146, 11.037], [3.571, 6.162, 11.575], [9.516, 4.946, 9.734], [2.011, 4.146, 6.098], [8.588, 6.314, 12.006], [1.316, 8.785, 7.595], [4.153, 4.334, 8.05], [3.97, 3.685, 11.96], [5.995, 3.208, 6.041], [0.04, 7.7, 5.586], [4.352, 5.691, 7.191], [0.261, 1.751, 13.926], [1.702, 10.107, 13.959], [7.597, 3.036, 5.935], [9.241, 5.176, 5.697], [3.035, 10.188, 9.172], [10.405, 3.908, 10.556], [7.143, 6.508, 11.188], [9.753, 3.099, 7.407], [6.298, 7.8, 11.585], [5.626, 4.54, 5.176], [3.855, 8.33, 7.49], [4.02, 8.399, 5.861], [4.667, 7.1, 5.124], [5.421, 1.825, 5.437], [1.115, 1.322, 7.616], [5.457, 9.871, 10.22], [2.792, 3.655, 7.451], [5.012, 0.698, 7.787], [2.661, 8.774, 8.513], [3.067, 4.83, 5.056], [4.584, 1.603, 13.218], [8.626, 5.834, 8.752], [0.532, 0.711, 18.29], [6.963, 0.255, 18.249], [2.242, 2.075, 23.942], [0.389, 5.672, 18.318], [4.123, 9.743, 19.894], [5.762, 5.678, 20.258], [7.492, 8.472, 23.515], [2.24, 5.886, 22.42], [0.491, 8.474, 23.518], [0.492, 3.222, 23.517], [7.492, 6.999, 22.127], [0.282, 8.562, 18.12], [0.491, 9.724, 21.933], [9.155, 0.388, 20.223], [0.492, 1.751, 22.128], [5.742, 7.327, 23.941], [0.492, 4.474, 21.935], [5.989, 6.906, 18.572], [9.239, 9.766, 23.889], [5.788, 0.456, 20.359], [5.794, 3.211, 19.797], [9.231, 8.372, 20.098], [9.24, 2.075, 23.941], [9.195, 5.632, 20.253], [3.992, 8.472, 23.519], [7.49, 1.75, 22.127], [5.735, 1.878, 18.343], [5.74, 5.886, 22.419], [7.547, 2.851, 14.226], [2.278, 5.591, 20.319], [9.412, 3.133, 19.55], [5.123, 7.97, 17.004], [2.241, 7.326, 23.944], [6.008, 0.283, 15.519], [5.74, 0.637, 22.417], [9.241, 7.325, 23.943], [5.729, 8.415, 19.883], [2.208, 0.231, 20.231], [3.989, 4.472, 21.936], [0.28, 9.769, 19.751], [7.491, 9.723, 21.932], [9.416, 7.046, 18.544], [3.989, 9.722, 21.934], [5.391, 2.971, 16.41], [2.239, 9.767, 23.892], [2.24, 0.637, 22.418], [0.491, 7.0, 22.128], [9.241, 0.638, 22.416], [5.741, 2.076, 23.942], [5.74, 4.518, 23.894], [4.074, 0.617, 18.427], [7.636, 8.256, 18.105], [7.491, 3.222, 23.518], [3.991, 1.75, 22.129], [9.58, 7.059, 16.422], [3.991, 6.999, 22.131], [7.489, 4.473, 21.934], [2.238, 4.517, 23.895], [7.664, 4.197, 19.737], [9.241, 5.886, 22.419], [7.503, 9.599, 19.848], [0.932, 3.167, 17.882], [2.994, 4.369, 15.817], [2.287, 1.703, 18.587], [3.932, 4.542, 19.799], [9.24, 4.516, 23.891], [7.582, 2.808, 17.929], [9.576, 2.093, 17.625], [5.742, 9.768, 23.891], [0.611, 4.325, 19.783], [7.377, 9.786, 16.498], [3.991, 3.222, 23.519], [10.394, 6.41, 12.705], [2.808, 9.291, 16.377], [9.051, 0.359, 16.47], [0.935, 4.917, 16.305], [9.843, 7.729, 14.038], [7.632, 8.366, 15.148], [2.265, 3.04, 20.094], [0.553, 4.81, 11.707], [2.952, 8.336, 19.028], [3.818, 0.105, 14.842], [9.542, 3.38, 13.748], [0.655, 8.86, 15.868], [3.025, 1.711, 16.243], [7.313, 4.043, 16.01], [7.516, 5.557, 18.158], [3.768, 3.221, 18.148], [0.233, 5.287, 14.154], [4.157, 5.966, 18.233], [1.877, 6.947, 16.249], [3.271, 7.672, 17.314], [9.529, 3.46, 16.116], [6.698, 1.025, 13.424]]}, "structure_after_r2SCAN": {"cell_angstrom": [10.5, 10.5, 29.0], "elements": "O O O O O Si O Si O O O O Si O Si O Si O Si O O O O Si O Si Si Si O Si O O O Si O Si Si O Si Si O O Si O O Si O Si O O O O O O O Si Si O O O O Si O O O O O O Si O O Si O O O O Hf O Hf Hf Hf Hf O O O O O O O Hf O O O O O O Hf O Hf Hf O O O O O O Hf O O O O Hf O Hf O O O Hf O Hf O O O O Hf O O O O O Hf Hf Hf O O Hf Hf O O Hf O Hf Hf Hf Ta O O Dy O O O O O Dy Dy Dy O Dy O O O O O Ta O Dy", "tags": "1110100010101001100111111110100100011111110100100011001110100000010000101121112222212122212111212212111121221121212122222211221222121111121121121111111111111111111111", "positions_angstrom": [[4.249, 1.761, 10.268], [2.47, 7.653, 9.646], [6.11, 5.321, 11.34], [7.817, 4.798, 7.822], [9.526, 2.713, 11.393], [1.522, 1.25, 6.072], [5.402, 3.393, 7.565], [4.64, 0.647, 6.203], [5.543, 9.892, 13.064], [2.52, 8.545, 5.251], [4.206, 4.722, 9.568], [1.077, 5.396, 6.552], [4.482, 0.432, 9.331], [9.558, 6.74, 7.783], [8.636, 4.002, 6.666], [9.505, 1.112, 9.323], [2.789, 7.578, 11.223], [3.071, 0.876, 5.957], [10.462, 2.067, 8.425], [3.693, 8.806, 11.693], [1.336, 7.483, 11.946], [7.582, 6.724, 9.592], [2.294, 1.709, 12.103], [8.697, 7.684, 14.947], [8.059, 0.593, 11.628], [1.19, 0.737, 12.832], [5.295, 9.179, 11.668], [1.106, 8.886, 5.969], [7.807, 6.382, 14.78], [4.436, 5.568, 5.57], [0.708, 10.421, 5.509], [0.737, 3.047, 9.518], [4.964, 9.688, 5.569], [10.241, 6.297, 6.364], [1.336, 2.779, 5.466], [3.894, 3.688, 16.229], [4.518, 5.042, 11.106], [0.218, 0.277, 11.578], [3.791, 2.215, 11.786], [9.41, 1.066, 10.976], [3.638, 6.28, 11.591], [9.489, 4.953, 9.768], [2.011, 4.146, 6.098], [8.544, 6.409, 11.96], [1.316, 8.785, 7.595], [4.153, 4.334, 8.05], [3.903, 3.813, 11.9], [5.995, 3.208, 6.041], [0.04, 7.7, 5.586], [4.352, 5.691, 7.191], [0.281, 1.574, 13.866], [1.936, 10.145, 13.773], [7.597, 3.036, 5.935], [9.241, 5.176, 5.697], [3.031, 10.197, 9.166], [10.36, 3.884, 10.574], [7.121, 6.599, 11.147], [9.753, 3.099, 7.407], [6.29, 7.899, 11.548], [5.626, 4.54, 5.176], [3.855, 8.33, 7.49], [4.02, 8.399, 5.861], [4.667, 7.1, 5.124], [5.421, 1.825, 5.437], [1.115, 1.322, 7.616], [5.463, 9.998, 10.238], [2.792, 3.655, 7.451], [5.012, 0.698, 7.787], [2.661, 8.774, 8.513], [3.067, 4.83, 5.056], [4.72, 1.774, 13.023], [8.626, 5.834, 8.752], [0.683, 1.304, 18.12], [7.103, 0.907, 18.107], [2.389, 2.72, 23.76], [0.528, 6.276, 18.158], [4.264, 10.362, 19.717], [5.899, 6.33, 20.072], [7.639, 9.118, 23.332], [2.388, 6.531, 22.237], [0.639, 9.119, 23.335], [0.639, 3.867, 23.335], [7.639, 7.644, 21.944], [0.408, 9.141, 17.938], [0.638, 10.369, 21.75], [9.309, 1.021, 20.012], [0.64, 2.396, 21.945], [5.89, 7.972, 23.759], [0.639, 5.119, 21.752], [6.119, 7.531, 18.385], [9.387, 10.412, 23.706], [5.918, 1.106, 20.181], [5.912, 3.864, 19.639], [9.355, 8.995, 19.92], [9.388, 2.72, 23.758], [9.353, 6.265, 20.094], [4.14, 9.117, 23.336], [7.638, 2.395, 21.944], [5.873, 2.517, 18.201], [5.888, 6.531, 22.237], [7.783, 3.149, 13.957], [2.422, 6.211, 20.133], [9.536, 3.77, 19.418], [5.196, 8.604, 16.832], [2.388, 7.971, 23.761], [6.104, 0.788, 15.378], [5.888, 1.282, 22.234], [9.389, 7.97, 23.76], [5.875, 9.052, 19.684], [2.358, 0.859, 20.042], [4.137, 5.117, 21.754], [0.43, 10.365, 19.557], [7.638, 10.368, 21.749], [9.534, 7.635, 18.382], [4.137, 10.367, 21.751], [5.524, 3.507, 16.169], [2.386, 10.412, 23.709], [2.388, 1.282, 22.235], [0.639, 7.645, 21.946], [9.389, 1.283, 22.234], [5.888, 2.722, 23.759], [5.888, 5.163, 23.711], [4.231, 1.22, 18.242], [7.766, 8.889, 17.918], [7.638, 3.867, 23.335], [4.139, 2.395, 21.946], [9.703, 7.574, 16.238], [4.138, 7.644, 21.948], [7.636, 5.118, 21.752], [2.386, 5.162, 23.712], [7.796, 4.851, 19.566], [9.389, 6.532, 22.236], [7.652, 10.233, 19.678], [1.052, 3.764, 17.737], [3.074, 4.877, 15.603], [2.433, 2.294, 18.391], [4.068, 5.148, 19.613], [9.388, 5.161, 23.708], [7.695, 3.473, 17.765], [9.689, 2.672, 17.544], [5.889, 10.413, 23.708], [0.762, 4.936, 19.621], [7.522, 10.398, 16.393], [4.139, 3.867, 23.336], [10.35, 6.561, 12.614], [2.829, 9.882, 16.346], [9.126, 1.021, 16.388], [1.048, 5.466, 16.173], [9.891, 8.005, 13.792], [7.952, 9.104, 14.958], [2.435, 3.657, 19.898], [0.439, 4.741, 11.806], [3.08, 8.924, 18.924], [3.968, 0.476, 14.773], [9.877, 3.423, 13.676], [0.782, 9.319, 15.672], [3.161, 2.242, 16.046], [7.463, 4.448, 15.655], [7.691, 6.24, 18.048], [3.918, 3.813, 17.928], [0.189, 5.547, 14.111], [4.281, 6.564, 18.055], [2.021, 7.49, 16.08], [3.365, 8.247, 17.203], [9.667, 3.898, 15.932], [6.829, 1.243, 13.276]]}, "notes_on_the_results": {"known_limit": "Where our DFT code holds a lanthanide's 4f shell in the core, it uses pslibrary's PAW files with an added f projector. That projector was set by agreement with VASP, so a repeat in VASP isn't wholly independent. "}, "run_times": ["melt and quench of 2 cells with the learned potential PET-MAD, 64 runs (166 atoms): 2,088 to 6,981 s each on 4 vCPUs (AMD EPYC, Intel Xeon).", "r²SCAN relaxation in our DFT code, 127 runs (166 atoms): 126 to 1,321 s each on 16 vCPUs (AMD EPYC, Intel Xeon).", "HSE06 single point in our DFT code, 4 runs (166 atoms): 553 to 970 s each on 16 vCPUs (AMD EPYC, Intel Xeon)."]}